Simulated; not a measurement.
{"formula": "Mg3MoN4", "space_group": "Pmn2_1", "property": "surface energy and band edges", "of": {"face": "(0 0 1)", "terminations": ["3 N, with Mg3Mo at 0.52 Å beneath it as cut", "N, with Mg3Mo at 1.88 Å beneath it as cut"]}, "method": {"name": "r²SCAN on a slab, with HSE06 for the band edges that are marked so", "program": "dft", "known_error": "We haven't tested such a face's values against measurement."}, "notes": ["The cut breaks 15.3 Mg–N (2.06 to 2.11 Å) bonds per nm², for the two new faces together.", "The slab's two sides differ, so its energy and stress are their means, and any pair of numbers is in the order of the terminations.", "The slab is bare and stoichiometric. A learned potential (PET-OMat) chose its cut and starting positions, from which r²SCAN relaxed it, with its middle held. A reconstruction may have been missed.", "The remaining notes are on the crystal's structure and ground state.", "The gap in r²SCAN is typically 20 to 30% too narrow, by our tests."], "caution": "Some of these results are doubtful; see the notes after them.", "structure": {"cell": {"a": 6.726, "b": 5.816, "c": 5.229}, "sites": [["Mg", "2a", 0, 0.1612, 0], ["Mg", "4b", 0.2476, 0.3309, 0.4993], ["Mo", "2a", 0, 0.8293, 0.4906], ["N", "2a", 0, 0.1351, 0.5969], ["N", "2a", 0, 0.8266, 0.1381], ["N", "4b", 0.2305, 0.6774, 0.5976]], "relaxed_in": "r²SCAN", "starting_structure": "a calculated one from the Materials Project", "slab": {"atoms": 48, "thickness_A": 15.7, "surface_cell": {"a": 5.82, "b": 6.73, "gamma": 90.0}}}, "values": {"mean_surface_energy_J_per_m2": 1.73, "ionisation_energy_eV": null, "electron_affinity_eV": null, "mean_tensile_surface_stress_averaged_over_directions_N_per_m": -1.3, "outer_atoms_move_out_from_slab_middle_A": [{"N": -0.08}, {"N": -0.14}]}, "ground_state": {"method": "r²SCAN", "program": "dft", "energy_above_hull_meV_per_atom": 0, "magnetic_order": "none"}, "notes_on_the_results": {"notes": ["Once relaxed, the slab seems to have an electric field inside, which tilts its levels from one face to the other. So its levels are unreliable, and aren't given as values.", "The slab has a gap of at most 0.3 eV, because its faces have states of their own or charge passes between them. Moments or a larger reconstruction could widen the gap and lower the energy.", "The remaining notes are on the crystal's structure and ground state.", "Learned potentials relaxed some other structures of this formula and put them higher, and DFT didn't calculate them, so one may still be lower."]}, "run_times": {"this_property": ["The learned potential PET-OMat, first guess at the structure, which DFT may not use (16 atoms): 12 s on 4 vCPUs (AMD EPYC).", "The learned potential PET-OMat, screening and relaxations of candidate slabs, 3 runs (at most 128 atoms): from 75 s (1 face) to 9.1 min (13 faces) on 16 vCPUs (AMD EPYC), summing to 12 min.", "r²SCAN relaxation in a fixed cell, 2 runs (cell with vacuum): 33 s (32 atoms, 12 k-points, 4 steps) and 49 s (48 atoms, 8 k-points, 5 steps) on 4 vCPUs.", "r²SCAN relaxation in a fixed cell, 5 runs (cell with vacuum): from 14 s (32 atoms, 9 k-points, 5 steps) to 82 s (48 atoms, 42 k-points, 4 steps) on 16 vCPUs (AMD EPYC), summing to 3.8 min.", "r²SCAN single point, 10 runs: from 6 s (16 atoms, 72 k-points) to 2.8 min (48 atoms, 12 k-points, cell with vacuum) on 4 vCPUs, summing to 8.2 min.", "r²SCAN single point, 6 runs: from 21 s (32 atoms, 25 k-points, cell with vacuum) to 1.7 min (48 atoms, 90 k-points, cell with vacuum) on 16 vCPUs (AMD EPYC), summing to 5.0 min.", "r²SCAN single point with band energies, 3 runs (bands at 22 k-points, cell with vacuum): from 42 s (48 atoms, 12 k-points) to 1.8 min (48 atoms, 90 k-points) on 16 vCPUs (AMD EPYC), summing to 3.8 min.", "r²SCAN single point with band energies (16 atoms, 36 k-points, bands at 1 k-point): 8 s on 4 vCPUs (AMD EPYC).", "HSE06 single point with band energies (16 atoms, 36 k-points, bands at 6 k-points): 28 s on 16 vCPUs (AMD EPYC).", "HSE06 single point, 3 runs (cell with vacuum): from 2.9 min (32 atoms, 6 k-points) to 11 min (48 atoms, 6 k-points) on 16 vCPUs (AMD EPYC), summing to 22 min.", "Together these used 13 vCPU-hours.", "These runs were for 3 cuts of its faces together."]}}